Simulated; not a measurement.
{"formula": "C23H32N4", "space_group": "P1", "property": "refractive index and optical absorption", "method": {"name": "r²SCAN+rVV10 by independent particles, moved to HSE06's gap, without excitons, local fields, phonons or spin–orbit coupling", "program": "dft", "known_error": "In our tests on three crystals of molecules or rare-gas atoms the refractive index was 6 to 9% too high, partly because their relaxed cells are denser than the measured ones."}, "notes": ["Local fields, which are strong in a molecule or a molecular ion, would lower the index most along its bonds, and can halve the birefringence.", "The onsets rest on HSE06's gap, which is too narrow in such crystals, and leave out excitons, which lower a real edge and so take back much of that error, or reverse it. In our two tests, that gap lay 0.3 and 0.4 eV above the measured edge of absorption.", "Coordinates of k are in the reciprocal axes of the conventional cell.", "The remaining notes are on the crystal's structure and ground state.", "In a crystal of molecules, the gap in r²SCAN+rVV10 was typically 35 to 45% narrower than by G₀W₀ in our tests."], "structure": {"cell": {"a": 7.95, "b": 8.28, "c": 8.417, "alpha": 78.66, "beta": 65.48, "gamma": 79.9}, "sites": [["C", "1a", 0, 0, 0], ["C", "1a", 0.0025, 0.0287, 0.8274], ["C", "1a", 0.0587, 0.1411, 0.5242], ["C", "1a", 0.0829, 0.1435, 0.6776], ["C", "1a", 0.1876, 0.4334, 0.0701], ["C", "1a", 0.2513, 0.5719, 0.4193], ["C", "1a", 0.2941, 0.668, 0.8334], ["C", "1a", 0.3934, 0.8734, 0.1702], ["C", "1a", 0.44, 0.5763, 0.2767], ["C", "1a", 0.4732, 0.853, 0.5692], ["C", "1a", 0.4749, 0.4301, 0.7892], ["C", "1a", 0.5337, 0.2523, 0.8276], ["C", "1a", 0.5585, 0.5481, 0.652], ["C", "1a", 0.5736, 0.452, 0.2143], ["C", "1a", 0.5797, 0.2723, 0.2824], ["C", "1a", 0.6806, 0.6958, 0.0437], ["C", "1a", 0.7396, 0.537, 0.5005], ["C", "1a", 0.8204, 0.815, 0.9886], ["C", "1a", 0.8534, 0.4398, 0.9398], ["C", "1a", 0.8751, 0.9082, 0.6607], ["C", "1a", 0.8873, 0.872, 0.0966], ["C", "1a", 0.8922, 0.9104, 0.8196], ["C", "1a", 0.9558, 0.0228, 0.5151], ["H", "1a", 0.07, 0.0655, 0.0501], ["H", "1a", 0.0584, 0.5146, 0.1164], ["H", "1a", 0.1213, 0.2293, 0.4083], ["H", "1a", 0.1646, 0.2337, 0.6822], ["H", "1a", 0.1566, 0.3147, 0.0577], ["H", "1a", 0.1443, 0.6312, 0.3702], ["H", "1a", 0.1806, 0.7599, 0.8922], ["H", "1a", 0.2572, 0.4155, 0.1611], ["H", "1a", 0.2205, 0.4452, 0.4763], ["H", "1a", 0.2346, 0.6394, 0.5255], ["H", "1a", 0.2725, 0.8936, 0.2912], ["H", "1a", 0.3398, 0.9278, 0.5966], ["H", "1a", 0.3456, 0.8619, 0.0673], ["H", "1a", 0.4332, 0.1737, 0.8337], ["H", "1a", 0.471, 0.9813, 0.1266], ["H", "1a", 0.4427, 0.239, 0.3758], ["H", "1a", 0.5333, 0.8306, 0.4321], ["H", "1a", 0.5488, 0.2248, 0.9537], ["H", "1a", 0.566, 0.9172, 0.5952], ["H", "1a", 0.631, 0.1933, 0.1783], ["H", "1a", 0.6349, 0.7002, 0.933], ["H", "1a", 0.6677, 0.2161, 0.7262], ["H", "1a", 0.6753, 0.2388, 0.3505], ["H", "1a", 0.7253, 0.5699, 0.3742], ["H", "1a", 0.8077, 0.411, 0.5068], ["H", "1a", 0.7804, 0.4455, 0.8521], ["H", "1a", 0.7985, 0.816, 0.6525], ["H", "1a", 0.8315, 0.6191, 0.504], ["H", "1a", 0.893, 0.3104, 0.9785], ["H", "1a", 0.8554, 0.8252, 0.2344], ["H", "1a", 0.9412, 0.0214, 0.3926], ["H", "1a", 0.9784, 0.5031, 0.8642], ["N", "1a", 0.311, 0.5086, 0.8994], ["N", "1a", 0.4422, 0.6943, 0.6828], ["N", "1a", 0.5136, 0.7296, 0.2012], ["N", "1a", 0.7393, 0.521, 0.0932]], "relaxed_in": "r²SCAN+rVV10", "starting_structure": "a measured one from the Crystallography Open Database"}, "values": {"refractive_index_at_long_wavelengths": 1.77, "electronic_permittivity": 3.12, "refractive_index_at_589_nm": 1.82, "refractive_index_at_589_nm_by_polarisation": {"at 26° from a": 1.75, "at 30° from b": 1.78, "at 41° from c": 1.93}, "birefringence_at_long_wavelengths": 0.161, "birefringence_at_589_nm": 0.183, "abbe_number": 17, "onset_of_direct_absorption_at_1_per_μm_eV": 3.27, "onset_above_band_gap_eV": 0.03, "onset_of_direct_absorption_at_10_per_μm_eV": 3.88, "direct_absorption_at_589_nm_per_μm": 0, "efficiency_of_an_ideal_solar_cell_0.5_μm_thick_by_direct_absorption_percent": 2.1}, "ground_state": {"method": "r²SCAN+rVV10", "program": "dft", "energy_above_hull_meV_per_atom": 154, "magnetic_order": "none"}, "notes_on_the_results": {"notes": ["Every transition is moved up by 0.79 eV, which makes the least direct gap 3.27 eV, as in HSE06. The band gap in HSE06 is 3.24 eV, and without phonons nothing is absorbed between the two.", "The transition across r²SCAN+rVV10's least direct gap, at the zone-boundary point k = (0.5, 0.5, 0.5), is weak: its Kane energy 2|p|²/m is 0.10 eV, as a mean over polarisations. The first transition at that point whose mean Kane energy is 1 eV or more lies 1.55 eV higher.", "The polarisations' onsets lie close together: their spread, from where one reaches 1 per μm to where all do, is 0.07 eV.", "Up to 10 eV, the mean ε₂, smoothed by 0.1 eV, has 6 peaks, of which the lowest in energy and the most prominent are 0.62 at 3.4 eV, 6.0 at 4.8 eV, 2.2 at 5.8 eV and 1.9 at 7.1 eV.", "The remaining notes are on the crystal's structure and ground state.", "Its volume ends 5% smaller than in the measured structure from which it began. The calculation leaves out thermal and zero-point expansion."]}, "run_times": {"this_property": ["HSE06 single point with band energies (59 atoms, 3×3×3 k-mesh, bands at 8 k-points): 31 s on 32 vCPUs (AMD EPYC).", "r²SCAN+rVV10 single point with independent-particle optics (59 atoms, 48 k-points, 201 bands, k·p interpolation between the k-points): 56 s on 16 vCPUs (AMD EPYC).", "r²SCAN+rVV10 single point with independent-particle optics (59 atoms, 48 k-points, 1 k-point for the optics, 74 empty bands): 39 s on 16 vCPUs (AMD EPYC).", "Together these used 42 vCPU-minutes."]}}